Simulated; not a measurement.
{"formula": "Tm3Ni7B2", "space_group": "P6_3/mmc", "property": "orbital make-up of the electronic states", "method": {"name": "r²SCAN, with Löwdin's projections of the states", "program": "our DFT code", "known_error": "In our tests on 61 crystals, our DFT code and VASP agreed within 0.05 eV on a centre and 1 point on a share nine times in ten, but another choice of orbitals often changes a share by 10 to 60% of itself, and typically moves a centre by 0.1 eV, or by 0.3 for an early metal's d and 0.7 for a metal's p."}, "notes": ["Our DFT code projects the states on free atoms' orbitals, made orthogonal by Löwdin's method, and our own script averages over energy, so counts and shares are approximate.", "A shell's centre is the mean energy of the middle 80% of its filled states, over all its element's atoms, and its marks are the means around their 10% and 90% points. Its count includes its share of the bonds, so a formally empty shell has one too.", "Energies are from the Fermi level, and states are counted down to −12 eV, or −17 for Tm 5d and B 2p. A shell may have gaps between its marks, so its centre is a mean and needn't be a level. Weight in a distant band can pull a mark far out, and the centre too.", "Densities of states are of both spins, and are converged to about 5%, except beside narrow peaks and in dips. Those at the Fermi level are averaged over about 0.1 eV, so beside a steep edge they take in its tail.", "The rest of the states lies in shells that aren't named, such as most elements' outer s, or in no orbital, as between the atoms. Most metals' empty p shells aren't projected on, so their neighbours' counts and shares take in part of that weight.", "The d shell of Tm is wide enough to take in part of the neighbours' states, so its weight in the filled states and at the Fermi level can be too high.", "The remaining notes are on the crystal's structure and ground state.", "Tm is calculated as trivalent, with its 4f electrons held in the core, so their moment and levels are left out. Its PAW file is pslibrary's, regenerated with an added f projector that was set by agreement with VASP."], "structure": {"cell": {"a": 4.988, "c": 14.1}, "sites": [["Tm", "2c", "1/3", "2/3", 0.25], ["Tm", "4f", "1/3", "2/3", 0.0325], ["Ni", "2a", 0, 0, 0], ["Ni", "12k", 0.1656, 0.3312, 0.6481], ["B", "2b", 0, 0, 0.25], ["B", "2d", "1/3", "2/3", 0.75]], "relaxed_in": "r²SCAN", "starting_structure": "a calculated one from the Materials Project"}, "values": {"filled_shells": {"Tm 5d": {"electrons_per_atom": 2.3, "centre_eV": -2.87, "lower_mark_eV": -5.9, "upper_mark_eV": -0.7}, "Ni 3d": {"electrons_per_atom": 8.8, "centre_eV": -2.45, "lower_mark_eV": -4.2, "upper_mark_eV": -1.2}, "B 2p": {"electrons_per_atom": 2.7, "centre_eV": -4.53, "lower_mark_eV": -6.8, "upper_mark_eV": -1.3}}, "states_at_the_fermi_level_per_eV_per_atom": 0.46, "mean_states_per_eV_per_atom_in_ranges_from_the_fermi_level": {"−1.5 to 0 eV": 0.72, "−0.3 to 0 eV": 0.34, "0 to 0.3 eV": 0.51, "0 to 1.5 eV": 0.61}, "shares_at_the_fermi_level_percent": {"Ni 3d": 51, "Tm 5d": 22, "B 2p": 11, "the rest": 16}, "states_at_the_fermi_level_per_eV_per_atom_of_its_element": {"Tm 5d": 0.41, "Ni 3d": 0.4, "B 2p": 0.29}}, "ground_state": {"method": "r²SCAN", "program": "our DFT code", "energy_above_hull_meV_per_atom": 0, "magnetic_order_without_4f_moments": "none"}, "notes_on_the_results": {"notes": ["Within 1.5 eV of the Fermi level the density of states, per eV and atom and averaged over about 0.1 eV, is highest (1.95) at the lower end of that range. Within 1.5 eV of the Fermi level it is lowest (0.30) at −0.30 eV."]}, "run_times": {"this_property": ["Our DFT code, r²SCAN single point with density of states (24 atoms, 192 k-points, 1,125-point k-mesh for the density of states): 53 s on 16 vCPUs (AMD EPYC)."]}}